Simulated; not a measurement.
{"formula": "RbNa2LiF4", "space_group": "Cmcm", "property": "refractive index and optical absorption", "method": {"name": "r²SCAN by independent particles, moved to HSE06's gap, without excitons, local fields, phonons or spin–orbit coupling", "program": "dft", "known_error": "In our tests on 54 crystals with direct gaps over 1.2 eV, it missed the refractive index measured below the gap by 3% on average, while Abbe numbers were about a quarter too high, and absorption near the edge was often only half the measured."}, "notes": ["The onsets rest on HSE06's gap, which is too narrow in such halides, and leave out excitons, which lower a real edge and so take back part of that error. In our tests on five, that gap lay from 1.5 eV under the measured edge of absorption to 0.3 above it.", "The remaining notes are on the crystal's structure and ground state.", "The gap of a halide in r²SCAN is typically 25 to 35% too narrow, by our tests."], "values": {"refractive_index_at_long_wavelengths": 1.38, "electronic_permittivity": 1.9, "refractive_index_at_589_nm": 1.38, "refractive_index_at_589_nm_by_polarisation": {"along a": 1.39, "along b": 1.39, "along c": 1.38}, "birefringence_at_long_wavelengths": 0.005, "birefringence_at_589_nm": 0.005, "abbe_number": 100, "onset_of_direct_absorption_at_1_per_μm_eV": 8.52, "onset_above_band_gap_eV": 0.03, "onset_of_direct_absorption_at_10_per_μm_eV": 9.12, "direct_absorption_at_589_nm_per_μm": 0, "efficiency_of_an_ideal_solar_cell_0.5_μm_thick_by_direct_absorption_percent": 0.0}, "structure": {"cell": {"a": 3.369, "b": 11.595, "c": 11.289}, "sites": [["Rb", "4c", 0, 0.1026, 0.25], ["Na", "8f", 0, 0.3674, 0.044], ["Li", "4c", 0, 0.8342, 0.25], ["F", "4a", 0, 0, 0], ["F", "4c", 0, 0.4089, 0.25], ["F", "8f", 0, 0.253, 0.6168]], "relaxed_in": "r²SCAN", "starting_structure": "a calculated one from the Alexandria database"}, "ground_state": {"method": "r²SCAN", "program": "dft", "energy_above_hull_meV_per_atom": 22, "magnetic_order": "none"}, "notes_on_the_results": {"notes": ["Every transition is moved up by 1.31 eV, which makes the least direct gap 8.49 eV, as in HSE06. That is also its band gap.", "The transition across r²SCAN's least direct gap, at Γ, is allowed: its Kane energy 2|p|²/m is 2.46 eV, as a mean over polarisations (3.2 along a, 0.00 along b and 4.2 along c). That is summed over the 3 transitions within about 0.03 eV of the lowest. Another strong transition lies only 0.06 eV higher, and isn't counted.", "The polarisations' onsets lie close together: their spread, from where one reaches 1 per μm to where all do, is 0.05 eV.", "Up to 15 eV, the mean ε₂, smoothed by 0.1 eV, has peaks of 1.7 at 12.4 eV and 1.5 at 13.4 eV."]}, "run_times": {"this_property": ["HSE06 single point with band energies (16 atoms, 24 k-points, bands at 4 k-points): 11 s on 16 vCPUs (Intel Xeon).", "r²SCAN single point with independent-particle optics (16 atoms, 80 k-points, 40-point k-mesh for the optics, 113 bands, k·p interpolation between the k-points): 57 s on 4 vCPUs (Intel Xeon).", "r²SCAN single point with independent-particle optics (16 atoms, 80 k-points, 1 k-point for the optics, 36 empty bands): 9 s on 4 vCPUs (AMD EPYC).", "Together these used 7.3 vCPU-minutes."]}}